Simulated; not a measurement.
{"formula": "C3H4KN7O", "space_group": "P2_1", "property": "piezoelectric response", "method": {"name": "r²SCAN+rVV10, from the Berry phases and stresses of strained cells, the Born charges and the vibrations at Γ, at 0 K, with the response to a field in r²SCAN", "program": "dft", "known_error": "In our tests of r²SCAN on three crystals like wurtzite, d₃₃ was 2 to 20% from the measured one, and a soft crystal's coefficients, or those whose electrons' and atoms' parts largely cancel, can be much further off."}, "notes": ["The H nuclei's zero-point motion is left out, and can change the response greatly where a hydrogen bond is short or a group of atoms turns easily.", "The coefficients are the independent ones of one domain, in Voigt's notation, with x along a and y in the plane of a and b. e is for a held strain, and d for a free crystal. Both change sign in the inverted crystal.", "The remaining notes are on the crystal's structure and ground state.", "The gap in r²SCAN+rVV10 is typically 20 to 30% too narrow, by our tests."], "caution": "Some of these results are doubtful; see the notes after them.", "structure": {"cell": {"a": 3.61, "b": 12.369, "c": 7.589, "beta": 94.21}, "sites": [["K", "2a", 0.0134, 0, 0.165], ["C", "2a", 0.2068, 0.7942, 0.8429], ["C", "2a", 0.3597, 0.142, 0.8106], ["C", "2a", 0.3934, 0.7506, 0.0027], ["O", "2a", 0.4762, 0.5459, 0.5735], ["N", "2a", 0.038, 0.3092, 0.4167], ["N", "2a", 0.0788, 0.4017, 0.3354], ["N", "2a", 0.0725, 0.895, 0.8292], ["N", "2a", 0.1398, 0.739, 0.6923], ["N", "2a", 0.3669, 0.2399, 0.738], ["N", "2a", 0.4906, 0.6449, 0.024], ["N", "2a", 0.4778, 0.8116, 0.1445], ["H", "2a", 0.2544, 0.2661, 0.6133], ["H", "2a", 0.2491, 0.0714, 0.7418], ["H", "2a", 0.3308, 0.5062, 0.4805], ["H", "2a", 0.3495, 0.6145, 0.5917]], "relaxed_in": "r²SCAN+rVV10", "starting_structure": "a measured one from the Crystallography Open Database"}, "values": {"largest_longitudinal_e_C_per_m2": 0.24, "largest_longitudinal_d_pC_per_N": 3.6, "largest_shear_d_pC_per_N": 7.8, "size_of_hydrostatic_d_pC_per_N": 3.4, "largest_longitudinal_g_mV_m_per_N": 83.6, "largest_thickness_coupling_k2_percent": 2.2, "largest_shear_thickness_coupling_k2_percent": 1.8, "largest_clamped_film_e31f_C_per_m2": 0.35, "largest_harvesting_figure_GPa": 2.9, "e_C_per_m2": {"e14": 0.06, "e16": 0.04, "e21": 0.07, "e22": 0.06, "e23": 0.35, "e25": 0.11, "e34": 0.06, "e36": 0.07}, "d_pC_per_N": null, "elastic_constants_GPa": {"C11": 22.1, "C12": 13.8, "C13": 19.0, "C22": 36.5, "C23": 21.1, "C33": 88.2, "C44": 16.2, "C55": 17.1, "C66": 8.1, "C15": 2.3, "C25": 3.3, "C35": 28.1, "C46": 4.3}}, "ground_state": {"method": "r²SCAN+rVV10", "program": "dft", "energy_above_hull_meV_per_atom": 187, "magnetic_order": "none"}, "notes_on_the_results": {"notes": ["Strain coefficients, for a free crystal, as calculated but too unsure to count: d₁₄ = 2.4, d₁₆ = 3.8, d₂₁ = −0.3, d₂₂ = −0.6, d₂₃ = 4.3, d₂₅ = −0.5, d₃₄ = 1.7 and d₃₆ = 7.5 pC/N.", "The longitudinal e is largest in size along (x, y, z) = (0.37, 0.61, 0.70), at +0.24 C/m². Of that, +0.01 comes from the electrons with the atoms held, and +0.23 from the atoms' shifts, to which the vibration at 438 cm⁻¹ (81% N and 17% C, by kinetic energy) gives +0.12.", "A plate's most nearly longitudinal thickness vibration has a coupling k² of up to 2.2%, with the plate's normal along (x, y, z) = (0.37, 0.77, 0.52). Along it, the static permittivity with the cell held is 4.7, and the stiffness against stretching is 57 GPa. A shear thickness vibration's k² is up to 1.8%, with the normal along (x, y, z) = (0.79, 0.00, 0.61). Its motion is along (x, y, z) = (0.00, 1.00, 0.00), with an e of 0.11 C/m² in size and a stiffness at zero field of 15.3 GPa. The static permittivity along that normal is 4.6.", "In a film that its substrate holds in the plane, the transverse coefficient e₃₁,f, which is the charge on its faces for a stretch in the plane, is up to 0.35 C/m² in size, with the film's normal along b. With that normal, e₃₁,f is +0.35 C/m² for a stretch along (x, y, z) = (0.32, 0.00, 0.95), against +0.01 for one across that. Of the +0.35, −0.05 comes from the electrons with the atoms held, and +0.40 from the atoms' shifts. The harvesting figure e₃₁,f²/ε is up to 2.9 GPa, with the normal along b, where the film's relative permittivity is 4.7.", "The strain coefficients d are too unsure to count one by one, since together they would change by more than a quarter with C₁₁, C₂₂, … C₆₆ each 1 GPa stiffer and the vibrations stiffer by their likely error. Most of that change comes from the vibrations, the lowest of which is at 53 cm⁻¹. The largest longitudinal d is less sensitive, and is 3.6 pC/N in size, with the field along (x, y, z) = (0.51, 0.56, 0.65). A plate's largest voltage coefficient g is less sensitive, and is 83.6 mV m/N in size, with the field along (x, y, z) = (0.55, 0.55, 0.62). The largest shear coefficient is less sensitive, and is 7.8 pC/N in size, with the field along (x, y, z) = (0.78, 0.00, 0.63). The hydrostatic coefficient, which is the polarisation that an equal pressure on all sides gives, is less sensitive, and is 3.4 pC/N in size. For a field along the polar axis, in whichever sense gives the larger result, the least of the three principal strain coefficients is −0.6 pC/N. That is no further from zero than its error of 0.8 pC/N, so its sign isn't settled."]}, "run_times": {"this_property": ["r²SCAN+rVV10 finite-difference Γ-point phonons with their ground state (32 atoms, 30 k-points): 5.0 min on 16 vCPUs (AMD EPYC).", "r²SCAN DFPT permittivity and Born charges with their ground state (32 atoms, 30 k-points, further k-points of its own for the field's response): 17 s on 16 vCPUs (AMD EPYC).", "r²SCAN+rVV10 single point with Berry-phase polarisation, 9 runs (32 atoms, 56 k-points): 10 to 13 s each on 16 vCPUs (AMD EPYC), summing to 1.7 min.", "Together these used 1.9 vCPU-hours."]}}